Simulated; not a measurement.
{"formula": "CsYPuBr6", "space_group": "P-31c", "property": "band gap", "method": {"name": "HSE06, without phonons or spin–orbit coupling", "program": "dft", "known_error": "We have no test on such magnets, and in our tests on four magnetic dioxides of actinides HSE06 missed the measured gap by 0.3 eV on average."}, "notes": ["The least direct gap is taken within one spin.", "Spin–orbit coupling, which is left out, splits the 5f bands of plutonium, and may change this gap markedly.", "HSE06's band edges were sought on its k-mesh, at points where the ground state's bands lie at or near their edges, and where its own levels pointed to a narrower gap. So a place that symmetry doesn't fix is usually taken from those bands, and is only rough.", "HSE06 with spin–orbit coupling isn't set up here for magnets.", "Coordinates of k are in the reciprocal axes of the conventional cell.", "The remaining notes are on the crystal's structure and ground state.", "A partly filled 5f shell has several states in r²SCAN, and a calculation can end in one that is up to 0.1 eV per atom above the lowest, with another gap and another ranking of the magnetic orders.", "r²SCAN puts the filled 5f levels of plutonium too high and the empty ones too low, so the real gap may be much wider than r²SCAN's, as it was by 1.5 to 2 eV in our tests of three dioxides.", "The ground state's two gaps alone don't show whether spin–orbit coupling has inverted the bands.", "r²SCAN+rVV10 can choose the wrong magnetic order, or give one to a crystal that really has none."], "caution": "The crystal's structure or ground state is in some doubt; see the notes after the results.", "structure": {"cell": {"a": 7.585, "c": 14.815}, "sites": [["Cs", "2b", 0, 0, 0], ["Y", "2c", "1/3", "2/3", 0.25], ["Pu", "2d", "2/3", "1/3", 0.25], ["Br", "12i", 0.018, 0.3915, 0.1372]], "relaxed_in": "r²SCAN+rVV10", "starting_structure": "a calculated one from the Alexandria database"}, "values": {"band_gap_eV": 1.68, "gap_type": "indirect, but nearly direct", "valence_top_at": "Γ", "conduction_bottom_at": "near k = (0.25, 0.25, 0.29)", "least_direct_gap_eV": 1.7, "least_direct_gap_at": "near k = (0.25, 0.25, 0.29)", "band_gap_with_spin_orbit_eV": null}, "ground_state": {"method": "r²SCAN+rVV10", "program": "dft", "energy_above_hull_meV_per_atom": 54, "band_gap_eV": 0.62, "band_gap_with_spin_orbit_eV": 0.37, "magnetic_order": "ferromagnetic", "kind_of_order_is_decided_in_this_method": false}, "notes_on_the_results": {"notes": ["Both edges belong to the majority spin.", "The remaining notes are on the crystal's structure and ground state.", "The ground state's moments on plutonium are the spins alone, without the orbital moments that spin–orbit coupling brings. The real moments on plutonium, and their order, may be quite different, or they may vanish.", "The magnetic order is undecided, since the lowest states are too close to rank with confidence. The spins lie 7.6 Å or more apart and hardly couple, so they would be paramagnetic at all but the lowest temperatures.", "A run with spin–orbit coupling can settle in several states, so it was started both afresh and from the saved density of a run without the coupling. The start from the density gives the values with the coupling, since it ended 23 meV per Pu atom below the fresh start, which had a gap of 0.35 eV. These starts can't rule out a still lower state. Each run that read the density was on the DFT code, and its time includes a repeat of the run that saved it."]}, "run_times": {"this_property": ["HSE06 single point with band energies (18 atoms, 12 k-points, bands at 3 k-points, spin-polarised): 7.4 min on 16 vCPUs (Intel Xeon).", "HSE06 single point with band energies (18 atoms, 12 k-points, bands at 3 k-points, spin-polarised): 3.5 min on 32 vCPUs (Intel Xeon).", "PBEsol+U single point, 2 runs (18 atoms, 4 k-points, spin-polarised): 13 to 16 s each on 4 vCPUs (Intel Xeon).", "PBEsol+U search for the lowest filling of the orbitals (18 atoms, 4 k-points, spin-polarised, light settings): 11 s on 4 vCPUs (Intel Xeon).", "Together these used 3.9 vCPU-hours."]}}